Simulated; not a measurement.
{"formula": "Ba3MnUS6", "space_group": "R-3c", "property": "lattice thermal conductivity", "of": {"temperature_K": 600}, "method": {"name": "the phonons' Boltzmann equation with three-phonon, four-phonon and isotope scattering but none by spins, and wave-like tunnelling between branches, on forces from r²SCAN+rVV10", "program": "The DFT code, phono3py 4.13 and FourPhonon 1.3, with our own scripts for the force constants", "known_error": "In our test of r²SCAN near 300 K on 7 crystals with such strongly damped phonons, it was typically a factor of 1.4 from the measured value, and mostly too low. None of those was a metal or a magnet, or held hydrogen."}, "notes": ["The crystal is taken as perfectly ordered, and any mixing of its elements on one kind of site, as in a solid solution, would usually lower the conductivity, and greatly if their masses differ widely.", "The conductivity is a mean over directions, for the perfect lattice as it is at 0 K, whether or not that survives to this temperature.", "The strongest bonds set the cubic forces' share, which says little of a loosely held atom.", "The carriers' medians are weighted by the heat that each mode carries, and that of the free path needn't be the product of the other two. These medians follow whichever modes still carry the heat, so more scattering can raise them.", "Branches are counted from the lowest at each wavevector.", "The phonons' mesh has 375 wavevectors, and a listed mode's share of the heat is that of all its equivalent wavevectors together. The modes nearest Γ also stand for the longer waves that the mesh misses, so their shares, and those of the lowest frequencies, depend on the mesh.", "Tunnelling between branches is in the conductivity, and is left out of the shares of the heat and of the medians.", "The heat capacity and the diffusivity too are the vibrations' alone.", "Wavevectors q are in the reciprocal axes of the conventional cell.", "The vibrations are calculated without spin–orbit coupling, which can shift them with such heavy atoms.", "The remaining notes are on the crystal's structure and ground state.", "A partly filled 5f shell has several states in r²SCAN, and a calculation can end in one that is up to 0.1 eV per atom above the lowest, with another gap and another ranking of the magnetic orders.", "The ground state's moments on uranium are the spins alone, without the orbital moments that spin–orbit coupling brings. The real moments on uranium, and their order, may be quite different, or they may vanish.", "r²SCAN puts the filled 5f levels of uranium too high and the empty ones too low, so the real gap may be much wider than r²SCAN's.", "With spin–orbit coupling a gap in r²SCAN+rVV10 is usually too narrow, so it needn't be nearer the real one than the gap without.", "r²SCAN+rVV10 can choose the wrong magnetic order, or give one to a crystal that really has none."], "caution": "Some of these results are doubtful; see the notes after them.", "structure": {"cell": {"a": 12.041, "c": 13.624}, "sites": [["Ba", "18e", 0.3802, 0, 0.25], ["Mn", "6b", 0, 0, 0], ["U", "6a", 0, 0, 0.25], ["S", "36f", 0.0258, 0.1805, 0.3825]], "relaxed_in": "r²SCAN+rVV10", "starting_structure": "a calculated one from the Materials Project"}, "values": {"conductivity_W_per_m_K": 1.1, "conductivity_by_axis_W_per_m_K": {"a": 0.95, "b": 0.95, "c": 1.3}, "isotopically_pure_conductivity_W_per_m_K": 1.1, "conductivity_in_100_nm_grains_W_per_m_K": 0.89, "conductivity_by_axis_within_one_100_nm_grain_W_per_m_K": {"a": 0.79, "b": 0.79, "c": 1.1}, "frequency_below_which_heat_is_carried_in_100_nm_grains_cm-1": {"50%": 44, "90%": 151}, "percent_of_heat_by_the_lowest_three_branches_in_100_nm_grains": 71, "lattice_thermal_diffusivity_mm2_per_s": 0.69, "isochoric_heat_capacity_MJ_per_m3_K": 1.57, "heat_carriers": {"median_free_path_nm": 18, "median_speed_km_per_s": 2.3, "median_lifetime_ps": 6.3, "percent_of_heat_capacity_that_carries_half_the_heat": 0.54}, "frequency_below_which_heat_is_carried_cm-1": {"50%": 35, "90%": 109}, "percent_of_heat_by_frequency_cm-1": {"0 to 25": 26, "25 to 50": 44, "50 to 75": 15, "75 to 100": 4, "100 to 125": 3, "125 to 150": 1, "150 to 175": 1, "175 to 200": 1, "200 to 225": 3, "over 225": 2}, "percent_of_heat_by_branch": {"1": 21, "2": 26, "3": 29, "4": 3, "5": 2, "6": 2, "7 to 66": 17}, "modes_that_carry_the_most_heat": [{"branch": 3, "at": "q = (1/5, 0, 0)", "equivalent_wavevectors": 6, "frequency_cm-1": 27, "speed_km_per_s": 4.1, "lifetime_ps": 15, "percent_of_heat": 6.8}, {"branch": 3, "at": "q = (0, 0, 1/5)", "equivalent_wavevectors": 2, "frequency_cm-1": 24, "speed_km_per_s": 4.7, "lifetime_ps": 27, "percent_of_heat": 4.3}, {"branch": 3, "at": "q = (1/5, 0, 1/5)", "equivalent_wavevectors": 6, "frequency_cm-1": 35, "speed_km_per_s": 4.1, "lifetime_ps": 11, "percent_of_heat": 3.9}, {"branch": 1, "at": "q = (1/5, 0, 0)", "equivalent_wavevectors": 6, "frequency_cm-1": 15, "speed_km_per_s": 2.3, "lifetime_ps": 24, "percent_of_heat": 3.6}, {"branch": 2, "at": "q = (1/5, 0, 0)", "equivalent_wavevectors": 6, "frequency_cm-1": 15, "speed_km_per_s": 2.4, "lifetime_ps": 23, "percent_of_heat": 3.5}, {"branch": 3, "at": "q = (0, 1/5, 1/5)", "equivalent_wavevectors": 6, "frequency_cm-1": 33, "speed_km_per_s": 4.0, "lifetime_ps": 9.4, "percent_of_heat": 3.2}, {"branch": 2, "at": "q = (1/5, 0, 1/5)", "equivalent_wavevectors": 6, "frequency_cm-1": 22, "speed_km_per_s": 2.6, "lifetime_ps": 20, "percent_of_heat": 2.9}, {"branch": 2, "at": "q = (0, 1/5, 1/5)", "equivalent_wavevectors": 6, "frequency_cm-1": 22, "speed_km_per_s": 2.6, "lifetime_ps": 20, "percent_of_heat": 2.9}], "heat_capacity_weighted_anharmonic_linewidth_percent_of_frequency": 6.2, "cubic_forces_at_classical_thermal_displacements_percent_of_harmonic": 25, "four_phonon_percent_of_heat_carrying_phonons_scattering": 7, "tunnelling_percent_of_conductivity": 22}, "ground_state": {"method": "r²SCAN+rVV10", "program": "dft", "energy_above_hull_meV_per_atom": 0, "magnetic_order": "antiferromagnetic", "kind_of_order_is_decided_in_this_method": false}, "notes_on_the_results": {"notes": ["The force constants were fitted to the forces in 32 randomly displaced supercells, with Born charges found by perturbation theory with PBEsol+U, on the crystal as relaxed in that, with a U of 3.9 eV on Mn and 4 eV on uranium.", "The forces are those of the antiferromagnetic state that was calculated, at 0 K. Its spins then have less symmetry than the crystal, so the fit averages the force constants over their domains, and misses the harmonic forces by 0.2%. Heat that the spins carry is left out, and so is their scattering of phonons. That scattering would lower the lattice's part, above all where the spins are disordered. In our test at 300 K, MnF₂, MnO and MnTe, and NiO and Fe₂O₃ with a U, came out at 0.7 to 1.4 times their measured conductivities, but Cr₂O₃ at 3.4 times.", "The conductivity would be 6% higher without four-phonon scattering, and unchanged in the relaxation-time approximation.", "Our own correction for the longest sound waves, which phono3py's mesh samples poorly, gives 12% of the conductivity.", "The grains' walls are taken to scatter every phonon. The conductivity in grains includes 0.23 W/(m K) of tunnelling, which was calculated again with the walls' scattering added to the modes' widths. The values by axis within one grain include tunnelling.", "Tunnelling isn't calculated again for the mean values without four-phonon scattering and with one isotope of each element, but is held at 0.23 W/(m K).", "By the fitted force constants, the lowest optical mode at Γ is 62 cm⁻¹, moving the atoms mostly perpendicular to c, with 62% of its kinetic energy on U, 27% on Ba and 12% on S; and the lowest mode of the waves that double the cell, at q = (1/2, 0, 1/2), is 43 cm⁻¹, moving the atoms mostly perpendicular to c, with 46% of its kinetic energy on Ba, 32% on U and 18% on S. A mode can be low because its atoms are heavy, so these shares needn't show which atom is held most loosely.", "At 600 K its phonons are strongly damped. Heat then also shifts their frequencies, which is left out, and can change the value by a third or more.", "A separate calculation of its harmonic spectrum, by frozen waves, found no imaginary mode at its own wavevectors.", "The remaining notes are on the crystal's structure and ground state.", "The magnetic order is undecided, since the states that were compared may fill their orbitals differently.", "The ground state's band edges weren't searched for again with spin–orbit coupling, so its gap with that may be too wide."]}, "run_times": {"this_property": ["Drawing of randomly displaced supercells: 3 s on 4 vCPUs (Intel Xeon).", "r²SCAN+rVV10 single point, 34 runs (spin-polarised): from 75 s (176 atoms, 1 k-point) to 8.8 min (176 atoms, 4 k-points) on 16 vCPUs, summing to 1.9 h.", "r²SCAN+rVV10 single point, 2 runs (220 atoms, 2×2×2 k-mesh, spin-polarised): 8.0 to 16 min each on 32 vCPUs (Intel Xeon).", "PBEsol+U single point, 3 runs (44 atoms, spin-polarised): from 24 s (12 k-points) to 91 s (40 k-points) on 16 vCPUs (AMD EPYC), summing to 2.5 min.", "PBEsol+U search for the lowest filling of the orbitals (44 atoms, 4 k-points, spin-polarised, light settings): 2.6 min on 4 vCPUs (AMD EPYC).", "PBEsol+U relaxation (44 atoms, 12 k-points, spin-polarised, 5 steps): 2.5 min on 16 vCPUs (AMD EPYC).", "PBEsol+U single point with band energies, 2 runs (44 atoms, 40 k-points, spin-polarised): 92 s (bands at 25 k-points) and 3.9 min (bands at 63 k-points) on 16 vCPUs (AMD EPYC).", "PBEsol+U DFPT permittivity and Born charges with their ground state (44 atoms, 16 k-points, 128-point k-mesh for the field's response in a reduced basis, spin-polarised): 13 min on 32 vCPUs (AMD EPYC).", "phono3py and FourPhonon, phonon Boltzmann transport with three-phonon scattering and randomly sampled four-phonon processes, after a fit of force constants to given forces (22 atoms, 375 three-phonon q-points): 5.0 min on 16 vCPUs (AMD EPYC).", "Together these used 54 vCPU-hours."]}}